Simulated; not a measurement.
{"step": "AlClF2* → AlClF* + F*", "face": "Ni₂Al₃(10-11)", "about": "Part of a network of reactions for the thermal atomic layer deposition of Ni2Al3 on itself. The slab was cut from the crystal at rev-vdW-DF2's lattice (a = 4.023, c = 4.895 Å), and is 8.5 Å thick, with its lowest 56% of atoms held and Al outermost. In rev-vdW-DF2 it had the lowest surface energy of 27 endings of 9 low-index faces that aren't polar, each in its smallest cell, at chemical potentials midway between those of the film's equilibria with its two neighbouring solids. In rev-vdW-DF2's tests of this slab with Cl, CO and an adatom, a finer k-mesh than the energies' moved an energy of adsorption by up to 0.01 eV (0.9%), a wider cell (where the site was the same) by 0.01 eV (0.9%), and more held layers by 0.04 eV (2.9%), where the percentages are of those energies' mean size.", "method": "Plane-wave PAW DFT in our DFT code. rev-vdW-DF2 made the structures and vibrations, from starts that learned potentials proposed, and r²SCAN+rVV10, optB88-vdW and RPBE are single points on those structures. optB88-vdW is close kin to rev-vdW-DF2, so their agreement shows little, and RPBE has no dispersion, so it binds large fragments too weakly. A star marks what is adsorbed. Each fragment is alone in its cell on a clean face, where a film that grows is crowded and rough. Energies are electronic, with no zero-point energy unless they say so. The slab is Al60Ni30, with its lowest 50 atoms held, in a cell of 1.21 nm² by 25 Å, with a dipole correction. Its k-mesh is 2×2 shifted for structures and 3×3 for energies, which are extrapolated from a Gaussian smearing of 0.2 eV. Each energy had a search for lower electronic states. rev-vdW-DF2's also tested for a magnet, and the other methods have spin only where it found one. Wavenumbers are with the slab held still, so by the reduced mass the stretch of a bond to one of its atoms is too low, by up to about half where that atom is much the lighter. Reactants and products are each at their lowest found, and apart, from runs that aren't among those timed here. Free molecules and solids were relaxed in rev-vdW-DF2 too, in cells and meshes of their own, and each method has one cutoff for them and the slab. Atoms count as bonded within 1.22 times the sum of their covalent radii plus 0.1 Å, and hollows of different stacking aren't told apart.", "search": "The learned potential PET-MAD began 18 scans and 40 guesses with the bonds half made, and refined the lowest, which it also tried at 24 other places. Another learned potential climbed from 32 copies of the lowest tops. DFT tried 4 of the lowest paths, and a lower one may exist. Moves between sites and conformers are taken to be faster than the step. One calculator jumped between all these structures, which is the likely cause of any warning on its trajectory's energy.", "known_errors": ["Against 15 barriers of small molecules on Ru, Rh, Ir and NiAl, derived from measurements (three are those of functionals that match molecular beams, one of them RPBE), the mean absolute error was 0.41 eV (46% of the mean size) in rev-vdW-DF2, 0.50 (55%) in r²SCAN+rVV10, 0.35 (39%) in optB88-vdW and 0.16 (18%) in RPBE. On average rev-vdW-DF2 put the 7 from the gas 0.56 eV (77%) too low, the 5 splittings on the surface 0.29 eV (31%) too low and the 3 recombinations 0.28 eV (22%) too high. In rev-vdW-DF2, 29 differences between them of over 0.2 eV (0.87 on average) were 58% off, and 86% had the right sign. So rev-vdW-DF2 missed our pass mark (0.2 eV and 25%, with differences under 50% off and 85% right in sign). RPBE met it. Trends between faces are barely tested. No measured case had a halogen, a precursor or a large ligand, or was on Mo or a silicide.", "In all 26 whole reactions that were checked against tabulated enthalpies (of metal halides, carbonyls and RuO₄), all four methods put the way from the gaseous precursor to the film too far uphill, by a mean 1.6 to 1.9 eV a molecule (47% to 57% of the mean size). Their spread doesn't show this error, and how it's shared among the steps is unknown.", "A random 162 steps were searched again on PET-MAD alone, about three times as hard and from another seed. In rev-vdW-DF2 its top was over 0.1 eV lower (about 14% of a typical barrier) in 24, and that much higher in 11. Only 10 of the lower ones were converged saddles that lead to the products, and those were at most 0.5 eV lower.", "As a test of the program alone, VASP made r²SCAN+rVV10 single points on the same structures for 1099 steps of smaller fragments without spin. Its barriers differed from our DFT code's by a mean 0.004 eV (0.6% of their mean size), and by at most 0.03."], "outcome": "The top is a saddle that was converged on DFT's forces, with a negative curvature along its mode. DFT relaxations from its two sides gave the structures before and after it. Those could stop at 0.05 eV/Å, so either may be a shelf and no true minimum.", "top_above_the_reactants_eV": {"rev-vdW-DF2": 0.54, "r²SCAN+rVV10": 0.64, "optB88-vdW": 0.55, "RPBE": 0.47, "range": "0.17 eV, 31% of their mean size (0.10 eV without RPBE)"}, "top_above_the_free_molecule_eV": {"rev-vdW-DF2": -2.04, "r²SCAN+rVV10": -2.17, "optB88-vdW": -2.14, "RPBE": -1.54, "range": "0.63 eV, 32% of their mean size (0.13 eV without RPBE)", "signs": "agree"}, "reaction_energy_eV": {"rev-vdW-DF2": 0.34, "r²SCAN+rVV10": 0.43, "optB88-vdW": 0.37, "RPBE": 0.26, "range": "0.17 eV, 49% of their mean size (0.09 eV without RPBE)", "signs": "agree"}, "rates": {"about": "By transition-state theory, at kT/h over the highest in free energy of the top and the two sides, with no tunnelling, diffusion or count of equivalent paths. Where two fragments meet, a constant is per site, and is to be multiplied by both coverages. The adsorbate's atoms vibrate harmonically on a rigid slab, with imaginary modes and those under 50 cm⁻¹ raised to that, which understates the entropy of what is loosely bound.", "°C": [200, 300, 400], "forward": {"rev-vdW-DF2_zero_point_change_to_the_top_eV": -0.02, "rev-vdW-DF2_prefactor_over_the_top_at_300_°C_per_s": "1.4e+13", "log10_rate_constant_per_s": {"rev-vdW-DF2": [7.6, 8.6, 9.3], "r²SCAN+rVV10": [6.5, 7.7, 8.6], "optB88-vdW": [7.5, 8.5, 9.2], "RPBE": [8.4, 9.2, 9.8], "range": [1.9, 1.5, 1.2], "range_without_RPBE": [1.1, 0.9, 0.7]}}, "backward": {"rev-vdW-DF2_zero_point_change_to_the_top_eV": 0.0, "rev-vdW-DF2_prefactor_over_the_top_at_300_°C_per_s": "6.0e+12", "log10_rate_constant_per_s": {"rev-vdW-DF2": [10.7, 11.1, 11.3], "r²SCAN+rVV10": [10.6, 11.0, 11.2], "optB88-vdW": [10.9, 11.2, 11.5], "RPBE": [10.5, 10.9, 11.2], "range": [0.4, 0.3, 0.3], "range_without_RPBE": [0.3, 0.2, 0.3]}}, "from_the_gas": {"about": "Of an ideal gas that is trapped at every collision, and then either leaves or takes this step, on 15 sites a nm².", "collisions_per_site_and_s_at_10_Pa": [8100.0, 7300.0, 6800.0], "log10_chance_per_collision": {"rev-vdW-DF2": [0.0, 0.0, 0.0], "r²SCAN+rVV10": [0.0, 0.0, 0.0], "optB88-vdW": [0.0, 0.0, 0.0], "RPBE": [0.0, 0.0, 0.0], "range": [0.0, 0.0, 0.0], "range_without_RPBE": [0.0, 0.0, 0.0]}}}, "in_rev-vdW-DF2": {"apart": {"AlClF2*": "Al to 3 Al; F to 1 Al (×2)", "AlClF*": "Al to 3 Al; F to 1 Al", "F*": "F to 2 Al"}, "along_the_path": {"before": {"eV_against_the_top_on_the_structures_mesh": -0.54, "parting_Al1–F3_Å": 1.86, "bonded": "Al to 3 Al; F to 1 Al (×2)"}, "top": {"eV_against_the_top_on_the_structures_mesh": 0.0, "parting_Al1–F3_Å": 3.55, "bonded": "Al to 3 Al; F to 1 Al (×2)"}, "after": {"eV_against_the_top_on_the_structures_mesh": -0.04, "parting_Al1–F3_Å": 4.23, "bonded": "Al to 4 Al; F to 1 Al (×2)"}}, "at_the_top": {"bonds_to_the_slab_Å": {"Al1–Al(s)": [2.52, 3.11, 3.16], "F3–Al(s)": [1.7], "F4–Al(s)": [1.88]}, "own_bonds_Å": {"Al1–Cl2": 2.11, "Al1–F4": 1.84}, "bader_charge_e": -1.68, "bader_charges_e": {"Al1": 1.01, "Cl2": -0.81, "F3": -0.91, "F4": -0.97}, "work_function_eV": {"clean": 3.87, "with_it": 4.71}, "largest_move_of_a_slab_atom_Å": 0.39, "wavenumbers_cm-1": "30i 48 57 97 107 134 142 177 345 451 537 548", "structure_Å": "Al1 0.00 0.00 2.28; Cl2 -0.07 0.63 4.29; F3 1.73 -3.08 1.94; F4 -1.59 -0.87 1.95; Al(s) 0.18 2.23 0.04; Al(s) -1.84 -1.30 0.14; Al(s) 1.09 -0.32 0.03; Al(s) 1.60 -3.26 0.25"}}, "notes": ["No barrier was sought between the gas and its adsorbed state."], "run_times": ["a search for a fragment's poses with the learned potential PET-MAD (94 atoms): 458 s on 16 vCPUs (Intel Xeon).", "a search for a step's saddles with the learned potential PET-MAD (94 atoms): 1,828 s on 16 vCPUs (Intel Xeon).", "rev-vdW-DF2 search for a saddle and its ends in our DFT code, with the learned potential PET-MAD choosing the steps, 2 runs (94 atoms): 519 to 665 s each on 16 vCPUs (Intel Xeon).", "rev-vdW-DF2 relaxation of a slab in our DFT code (90 atoms): 31 s on 16 vCPUs (AMD EPYC).", "rev-vdW-DF2 single point on a slab in our DFT code, with a search for lower electronic states, 3 runs (90 to 94 atoms): 43 to 650 s each on 16 vCPUs (Intel Xeon).", "r²SCAN+rVV10 single point on a slab in our DFT code, with a search for lower electronic states, 2 runs (90 to 94 atoms): 135 to 158 s each on 16 vCPUs (AMD EPYC).", "optB88-vdW single point on a slab in our DFT code, with a search for lower electronic states, 2 runs (90 to 94 atoms): 32 to 45 s each on 16 vCPUs (AMD EPYC, Intel Xeon).", "RPBE single point on a slab in our DFT code, with a search for lower electronic states, 2 runs (90 to 94 atoms): 42 to 77 s each on 16 vCPUs (AMD EPYC, Intel Xeon).", "searches for saddles and their ends with a learned potential, and not DFT (94 atoms): 14 s on one shared H100.", "rev-vdW-DF2 force constants of an adsorbate by finite differences in our DFT code (94 atoms): 423 s on 16 vCPUs (AMD EPYC)."]}